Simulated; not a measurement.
{"subject": "Diffusion of one Ti adatom on Si(111), with one F on each top Si atom", "series": ["Adatoms on Si(111), with one F on each top Si atom, in which the adatom changes"], "substrate": "The cell has F₉H₉Si₅₄ and one adatom, in 11.53 × 11.53 Å at 120°, and is 25.6 Å high. The slab was cut from the bulk crystal, with 3 bilayers and an H-capped back. The lowest bilayer and its H are held. Its lattice constants are r²SCAN+rVV10's. The full, ordered layer is an idealised ending. The clean slab was relaxed in each semilocal method, also from one random shake, which found nothing lower by over 0.02 eV.", "method": {"r²SCAN+rVV10": "Plane-wave PAW in the DFT code, with a cutoff of 570 eV (the middle of a smooth one), 2 × 2 k-points centred on Γ, Gaussian smearing of 0.01 eV extrapolated to zero, and a dipole correction. Spin is collinear, with a free moment. Each site and saddle is converged to 0.03 eV/Å on DFT's own forces, and each saddle's DFT curvature along its path is negative or nearly zero, unless a doubt says otherwise. Forces had an SCF tolerance of 1e-6 eV an atom, which is looser than the default. Each energy had the default, and the program's search for lower electronic states.", "rev-vdW-DF2": "Converged in the same way in the same cell, with a cutoff of 510 eV. Its points began at r²SCAN+rVV10's, and it had no search of its own for other sites or paths.", "PBEsol": "Converged in the same way in the same cell, with a cutoff of 510 eV. r²SCAN+rVV10's points didn't give its barriers, so it had a search of its own, from those paths.", "HSE06+D3(BJ)": "Single points on r²SCAN+rVV10's structures, at 510 eV, with the search for lower electronic states. D3 has its published weights, under which its coefficients can jump along a path, so the barriers are HSE06's without it. Only each route's highest saddle was repeated.", "search": "The learned potential PET-MAD-S v1.6.0 and then PET-OMat-S v1.0.0, corrected to this case's 49 r²SCAN+rVV10 points, proposed the structures. From 8 unlike places it found 3 sites and traced 2 paths between sites. Exchange with the surface's atoms isn't covered. Every energy here is DFT's, but which sites a saddle joins, and the stability of each point in other directions, rest on that corrected potential. Two uncorrected potentials also relaxed starts on and between the surface's caps. DFT tried 3 proposals of theirs, which gave no site under the lowest until then. One more round let routes stop at minima beneath the surface that lie above the lowest site, and gave no clearly lower route on the corrected potential.", "left_out": "The energies have no zero-point or thermal part, and no spin–orbit coupling. The cell is neutral, and the surface has no defects but those named."}, "known_errors": ["Against 87 measured barriers on flat faces, mostly of metals, r²SCAN+rVV10's median error is 26% (0.08 eV), more often too high than too low, which misses our mark of 20%. Between cases that share an adatom or a substrate and differ by over 0.1 eV, it has the right order in 169 of 186 pairs, with a mean error of 47% of the mean difference. The measurements have errors too, and those of different laboratories sometimes differ severalfold. Only 9 of them aren't on metals (Ge(001), Si(001), TiO2(110), graphene), and there the median error is 31% (0.09 eV), or 26% in PBEsol.", "Against 26 measured adsorption energies of metal atoms, nearly all on metals, r²SCAN+rVV10's median error is 26% (0.53 eV; always guessing the measured median gives 15%), and it binds too strongly in 21. That misses our mark of 10%.", "A harder search from other starts, begun on another potential, was made for 19 random cases of this sort (4 slower ones, on the less symmetric faces above all, had not ended, and may do worse). It changed 1 of 18 barriers by over 0.03 eV (+0.12 eV), and 3 more had a value in only one of the searches. Rearranged structures are only met by chance, and it met one over 0.1 eV below the usual search's lowest in 4 of those cases. In one its lowest site was 0.1 eV (3%) lower.", "Thicker or wider slabs of this sort weren't tried with an adatom."], "meanings": "An adsorption energy is from the clean slab and the free atom, and is negative where the atom binds. A barrier for hopping is the highest saddle on the lowest route that was found from the adatom's lowest site to a copy of it, less that site's energy. A structure counts as rearranged, and not as a site, if an atom of the slab has left its place, or if the adatom lies over 2 Å below where it would touch the slab from above (by covalent radii). The capping F isn't counted in that height, so a site may lie between the caps or under them. At a site no such F has come off the slab.", "doubts": ["Some of these results are doubtful; see the notes after them."], "energies_eV": {"barrier for hopping, in the easiest direction": {"r²SCAN+rVV10": 0.386, "rev-vdW-DF2": 0.359, "PBEsol": 0.549, "HSE06": 0.394}, "adsorption energy": {"r²SCAN+rVV10": -2.709, "rev-vdW-DF2": -2.877, "PBEsol": -3.556, "HSE06+D3(BJ)": -2.746}, "adsorption energy in the rearranged structure": {"r²SCAN+rVV10": -3.943}}, "agreement_between_methods": ["The barrier for hopping spans 0.190 eV among these 4 methods, or 45% of their mean size.", "The adsorption energy spans 0.847 eV among these 4 methods, or 28% of their mean size.", "They agree on the sign of each energy that more than one of them gives."], "routes_in_r²SCAN+rVV10": {"barrier for hopping, in the easiest direction": "Routes of this height span the whole plane. On the corrected potential one of them has 2 moves, of 2.2 and 2.2 Å, and advances by (-1.9, 3.3) Å."}, "sites_and_saddles_in_r²SCAN+rVV10": {"lowest site": {"nearest_neighbours_A": "3 F at 2.12, 1 Si at 2.76, 3 Si at 3.07", "height_over_the_clean_slab's_outermost_atom_A": 0.32, "most_displaced_atom_of_the_slab": "Si, by 0.18 Å", "adatom's_Hirshfeld_moment_muB": 2.21, "cell's_moment_muB": 2.0, "highest_filled_and_lowest_empty_level_at_the_sampled_k_points_from_the_vacuum_eV": {"r²SCAN+rVV10": [-4.17, -4.07], "HSE06+D3(BJ)": [-4.12, -3.96]}, "atoms_around_the_adatom_A": "Ti 0.00 0.00 0.00; F -1.80 -1.04 -0.39; F 1.81 -1.04 -0.39; F 0.00 2.08 -0.39; Si 0.00 0.00 -2.76; Si -1.93 -1.12 -2.11; Si 0.00 2.23 -2.11; Si 1.94 -1.12 -2.11"}, "saddle of the hop": {"energy_over_the_lowest_site_eV": 0.386, "nearest_neighbours_A": "2 F at 2.06, 1 Si at 2.98, 1 Si at 3.00, 1 Si at 3.01", "height_over_the_clean_slab's_outermost_atom_A": 0.44, "most_displaced_atom_of_the_slab": "F, by 0.22 Å", "adatom's_Hirshfeld_moment_muB": 2.4, "cell's_moment_muB": 2.0, "highest_filled_and_lowest_empty_level_at_the_sampled_k_points_from_the_vacuum_eV": {"HSE06+D3(BJ)": [-4.19, -4.06]}, "adatom's_rough_share_of_the_motion_along_the_path": 0.88, "atoms_around_the_adatom_A": "Ti 0.00 0.00 0.00; F -1.99 0.09 -0.50; F 2.01 -0.03 -0.49; Si 1.97 0.01 -2.23; Si -2.00 0.04 -2.24; Si -0.01 1.11 -2.79; F 0.04 -3.08 -0.45; F -0.04 3.26 -0.44; Si 0.00 -3.24 -2.07; Si -0.02 3.33 -2.06; Si -1.95 -2.21 -2.84; Si 1.94 -2.22 -2.87"}, "other site 1": {"energy_over_the_lowest_site_eV": 0.043, "nearest_neighbours_A": "3 F at 2.32, 3 Si at 2.51, 1 Si at 2.78, 2 Si at 2.79", "height_over_the_clean_slab's_outermost_atom_A": -0.73, "most_displaced_atom_of_the_slab": "Si, by 0.15 Å", "adatom's_Bader_charge_e": 1.21, "adatom's_Hirshfeld_moment_muB": 1.98, "cell's_moment_muB": 4.0, "atoms_around_the_adatom_A": "Ti 0.00 0.00 0.00; F -1.92 1.11 0.69; F 1.93 1.10 0.69; F 0.00 -2.22 0.69; Si 2.00 1.15 -0.99; Si -2.00 1.15 -1.00; Si 0.00 -2.31 -1.00; Si 0.00 2.24 -1.66; Si 1.94 -1.12 -1.66; Si -1.94 -1.12 -1.66"}, "other site 2": {"energy_over_the_lowest_site_eV": 0.073, "nearest_neighbours_A": "3 F at 2.13, 3 Si at 3.07", "height_over_the_clean_slab's_outermost_atom_A": 0.36, "most_displaced_atom_of_the_slab": "Si, by 0.17 Å", "adatom's_Hirshfeld_moment_muB": 2.32, "cell's_moment_muB": 2.0, "highest_filled_and_lowest_empty_level_at_the_sampled_k_points_from_the_vacuum_eV": {"r²SCAN+rVV10": [-4.18, -4.05]}, "atoms_around_the_adatom_A": "Ti 0.00 0.00 0.00; F -0.01 -2.09 -0.42; F -1.81 1.04 -0.42; F 1.81 1.04 -0.42; Si 1.91 1.10 -2.13; Si 0.00 -2.21 -2.13; Si -1.91 1.10 -2.13; Si 1.93 -1.12 -2.80; Si 0.00 2.23 -2.80; Si -1.93 -1.12 -2.81"}, "rearranged structure": {"energy_over_the_lowest_site_eV": -1.235, "nearest_neighbours_A": "1 F at 1.78, 2 F at 2.12, 1 Si at 2.62", "height_over_the_clean_slab's_outermost_atom_A": 0.6, "most_displaced_atom_of_the_slab": "F, by 2.43 Å, with its neighbours 1 Ti at 1.78 Å", "adatom's_Hirshfeld_moment_muB": 1.4, "cell's_moment_muB": 2.0, "atoms_around_the_adatom_A": "Ti 0.00 0.00 0.00; F 0.00 -0.77 1.60; F -1.56 1.28 -0.67; F 1.56 1.28 -0.67; Si 0.00 -1.72 -1.97; Si -1.88 1.47 -2.36; Si 1.88 1.47 -2.36; Si -1.86 -0.76 -3.05; Si 1.86 -0.76 -3.05; Si 0.00 2.67 -3.05; F -3.75 -1.71 -0.63; F 3.75 -1.71 -0.63"}}, "in_the_other_searches": {"PBEsol": {"lowest site": {"nearest_neighbours_A": "3 F at 2.28, 3 Si at 2.48, 3 Si at 2.73", "size_of_the_adatom's_moment_muB": 1.67}, "saddle of the easiest hop": {"nearest_neighbours_A": "1 F at 2.02, 1 F at 2.06, 1 Si at 2.55, 1 Si at 2.61, 1 Si at 2.70", "size_of_the_adatom's_moment_muB": 2.0}}}, "clean_surface": {"band_edges_on_a_Γ_centred_3x3_mesh_from_the_vacuum_eV": {"r²SCAN+rVV10": [-6.69, -5.53], "HSE06+D3(BJ)": [-7.07, -5.48]}, "the_same_at_the_k_points_of_the_adatom's_runs,_which_can_miss_the_edges": {"r²SCAN+rVV10": [-6.69, -5.53], "HSE06+D3(BJ)": [-7.07, -5.47]}}, "free_atom": {"moment_muB": {"r²SCAN+rVV10": 4.0, "rev-vdW-DF2": 3.5, "PBEsol": 4.0, "HSE06+D3(BJ)": 2.0}, "note": "Each is that method's lowest state, while the real atom has 2 unpaired electrons (by ASE's table)."}, "notes_on_the_results": {"doubts": ["The search met a structure in which the atom has gone beneath the surface, or displaced or reacted with its atoms, and which is 1.24 eV lower in r²SCAN+rVV10 and 1.29 eV lower in PBEsol. So any barriers are those of a metastable adatom, and the barrier to that structure, which wasn't calculated, may be lower.", "In r²SCAN+rVV10 and PBEsol a path between sites that is lower than the hop leads down into a rearranged structure, on the corrected potential. It wasn't counted as a hop, so the atom may well sink or react before it hops, and no rates are given.", "In r²SCAN+rVV10 the rearranged structure has partly filled or nearly touching levels, so the energy and moment there may depend on the cell and the k-mesh, and no polaron was sought.", "For the lowest site and saddle of the hop, the program warned in HSE06+D3(BJ) that the gap may close between the k-points."]}, "run_times": ["r²SCAN+rVV10 relaxation of a clean slab (72 atoms): 74 s on 16 vCPUs (AMD EPYC).", "search for sites and paths on the learned potential PET-MAD-S v1.6.0 (73 atoms): 291 s on 8 vCPUs (AMD EPYC).", "r²SCAN+rVV10 single points that steer the search in the DFT code, 8 runs (73 atoms): 120 to 473 s each on 16 vCPUs (AMD EPYC 9755, Intel Xeon, Intel Xeon 6975P-C).", "search for sites and paths on the learned potential PET-OMat-S v1.0.0, corrected to the DFT points so far, 9 runs (73 atoms): 118 to 676 s each on 8 vCPUs (AMD EPYC).", "r²SCAN+rVV10 points that settle a minimum, and its search for lower states, in the DFT code, 5 runs (73 atoms): 402 to 815 s each on 16 vCPUs (AMD EPYC, Intel Xeon).", "r²SCAN+rVV10 points that settle a saddle, and its search for lower states, in the DFT code, 2 runs (73 atoms): 1,419 to 4,020 s each on 16 vCPUs (AMD EPYC, Intel Xeon).", "search for sites between the caps, on the learned potential PET-MAD-S v1.6.0 (73 atoms): 140 s on 16 vCPUs (AMD EPYC).", "search for sites between the caps, on the learned potential PET-OMat-S v1.0.0 (73 atoms): 45 s on 16 vCPUs (Intel Xeon).", "r²SCAN+rVV10 single point of a clean slab, with the search for lower states, in the DFT code (72 atoms): 52 s on 16 vCPUs (AMD EPYC).", "r²SCAN+rVV10 states of a free atom in the DFT code (1 atoms): 54 s on 8 vCPUs (AMD EPYC).", "r²SCAN+rVV10 single point of a clean slab, for its band edges, in the DFT code (72 atoms): 9 s on one H200.", "r²SCAN+rVV10 single points for the adatom's vibrations in the DFT code, 2 runs (73 atoms): 331 to 852 s each on 16 vCPUs (AMD EPYC 9755).", "rev-vdW-DF2 relaxation of a clean slab, 2 runs (72 atoms): 16 to 64 s each on 16 vCPUs (AMD EPYC).", "rev-vdW-DF2 single point of a clean slab, with the search for lower states, in the DFT code (72 atoms): 41 s on 16 vCPUs (AMD EPYC).", "rev-vdW-DF2 states of a free atom in the DFT code (1 atoms): 124 s on 8 vCPUs (AMD EPYC).", "rev-vdW-DF2 points that settle a minimum, and its search for lower states, in the DFT code, 3 runs (73 atoms): 234 to 511 s each on 16 vCPUs (Intel Xeon).", "rev-vdW-DF2 points that settle a saddle, and its search for lower states, in the DFT code (73 atoms): 767 s on 16 vCPUs (AMD EPYC).", "PBEsol relaxation of a clean slab, 2 runs (72 atoms): 12 to 57 s each on 16 vCPUs (AMD EPYC).", "PBEsol single point of a clean slab, with the search for lower states, in the DFT code (72 atoms): 44 s on 16 vCPUs (AMD EPYC).", "PBEsol states of a free atom in the DFT code (1 atoms): 69 s on 8 vCPUs (AMD EPYC).", "PBEsol points that settle a minimum, and its search for lower states, in the DFT code, 4 runs (73 atoms): 153 to 337 s each on 16 vCPUs (AMD EPYC, Intel Xeon).", "PBEsol points that settle a saddle, and its search for lower states, in the DFT code (73 atoms): 722 s on 16 vCPUs (AMD EPYC).", "PBEsol single points that steer the search in the DFT code, 3 runs (73 atoms): 48 to 221 s each on 16 vCPUs (AMD EPYC, Intel Xeon).", "HSE06+D3(BJ) single point of a clean slab, with the search for lower states, in the DFT code (72 atoms): 25 s on one H200.", "HSE06+D3(BJ) states of a free atom in the DFT code (1 atoms): 41 s on 8 vCPUs (AMD EPYC).", "HSE06+D3(BJ) single point of a clean slab, for its band edges, in the DFT code (72 atoms): 13 s on one H200.", "HSE06+D3(BJ) single points, with the search for lower states, in the DFT code (73 atoms): 80 s on one H100."]}